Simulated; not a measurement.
{"material": "amorphous Ge₂₈As₂₆Sb₁₅Se₃₁", "nominal_atomic_percent": {"As": 26.0, "Ge": 28.0, "Sb": 15.0, "Se": 31.0}, "how_its_cells_were_made": "A learned potential (a NEP) cooled 6 melts of about 100 atoms (starting temperature 1200 K) at 0.7 K/ps, under 0.3 GPa, and another, PET-MAD, annealed them. VASP, in r²SCAN+rVV10 without spin, then relaxed each glass's atoms and volume at 0 K. The melts were cooled under a load, which was chosen to bring six trial glasses near their measured densities. So fast a quench leaves more disorder than a real glass has, and the composition may really crystallise or unmix.", "cell": "Number 1 of 6. One cell's values scatter about the glass's.", "atoms_in_the_cell": {"As": 25, "Ge": 27, "Sb": 15, "Se": 30}, "structure": {"method": "A learned potential's quench, last relaxed in r²SCAN+rVV10 by our DFT code.", "cubic_cell_side_angstrom": 13.84, "positions_angstrom": {"As": [[6.99, 8.46, 3.47], [5.24, 2.64, 2.23], [9.45, 7.93, 11.4], [9.6, 12.4, 0.75], [9.31, 4.99, 4.08], [0.59, 10.38, 12.19], [12.68, 7.59, 13.4], [4.53, 8.5, 3.33], [9.66, 9.41, 1.49], [8.98, 2.75, 1.44], [3.71, 9.48, 6.56], [9.81, 7.18, 5.24], [7.08, 4.26, 4.71], [2.35, 7.44, 6.99], [10.51, 3.69, 5.87], [7.61, 8.12, 5.78], [11.93, 5.29, 13.04], [12.75, 3.37, 2.26], [11.44, 5.22, 1.64], [9.55, 5.79, 12.74], [11.54, 9.65, 3.09], [0.87, 6.24, 10.77], [7.17, 12.6, 8.77], [6.04, 4.96, 2.57], [13.23, 11.24, 2.37]], "Ge": [[12.6, 4.02, 4.61], [6.52, 13.34, 6.35], [11.81, 0.56, 10.98], [4.04, 6.06, 3.49], [12.1, 11.13, 12.6], [10.77, 9.06, 13.18], [11.38, 8.11, 9.77], [8.85, 13.65, 12.51], [2.16, 2.94, 4.66], [12.77, 7.3, 2.75], [9.05, 3.67, 11.41], [0.83, 10.0, 0.83], [8.57, 7.09, 1.86], [1.63, 13.8, 10.21], [4.07, 5.95, 5.96], [10.95, 11.68, 4.7], [6.82, 2.31, 0.4], [3.22, 10.7, 8.62], [13.44, 8.31, 11.2], [3.03, 2.86, 1.16], [2.72, 7.08, 9.41], [5.75, 8.44, 10.98], [4.76, 12.56, 9.08], [10.11, 5.7, 7.22], [4.03, 2.18, 10.23], [6.51, 6.03, 6.33], [7.38, 11.16, 3.48]], "Sb": [[12.12, 13.01, 0.71], [6.75, 2.8, 7.96], [1.8, 4.75, 2.66], [7.83, 5.38, 8.6], [8.07, 1.13, 9.89], [8.69, 0.19, 2.58], [4.23, 5.41, 12.59], [6.85, 10.36, 0.41], [10.02, 0.15, 7.95], [12.17, 11.44, 7.13], [1.76, 10.61, 4.83], [4.28, 9.13, 0.71], [3.0, 0.45, 3.9], [8.43, 1.57, 5.94], [8.42, 10.43, 9.94]], "Se": [[13.35, 6.29, 4.89], [10.01, 2.06, 13.19], [3.69, 3.65, 6.38], [1.11, 11.82, 8.93], [1.17, 13.1, 5.35], [12.16, 1.39, 8.65], [2.84, 11.27, 1.18], [4.4, 0.32, 7.35], [5.46, 11.74, 4.92], [1.2, 8.06, 2.22], [3.32, 9.19, 10.52], [8.77, 11.26, 5.48], [1.86, 0.83, 1.55], [2.02, 6.79, 12.8], [0.14, 2.65, 5.91], [1.85, 2.01, 9.08], [13.69, 9.5, 6.23], [6.68, 3.54, 12.19], [7.05, 7.71, 0.02], [3.86, 13.51, 11.15], [11.39, 11.94, 10.48], [10.48, 9.48, 7.89], [2.81, 3.16, 12.57], [4.44, 5.48, 9.97], [0.25, 0.31, 12.04], [6.59, 0.04, 13.61], [6.28, 10.82, 11.72], [6.66, 8.95, 8.76], [11.94, 6.03, 8.73], [11.04, 0.13, 3.83]]}}, "density": {"method": "The volume that VASP's r²SCAN+rVV10 gave after the learned potential's quench.", "known_error": "It was about 4% under the measured density in 32 chalcogenide glasses and films.", "g_per_cm3": 5.03}, "thermal_conductivity": {"method": "Calculated by the harmonic theory of Allen and Feldman, in r²SCAN+rVV10 without spin, by our plane-wave PAW DFT code. That relaxed the cell's atoms again at its volume, to 0.003 eV/Å, and found its force constants by perturbation theory, at 300 eV and Γ. They were interpolated to 4×4×4 wavevectors. The long-ranged forces of the Born charges are left out in this cell, where the filled and empty levels at that k-point, which may be a defect's, lie within 0.5 eV, and the levels there are smeared by 0.05 eV. A mode's diffusivity sums its couplings to the others by the heat flux, and we gave that sum's delta function a Gaussian's standard deviation of 0.44 meV, which is four spacings of the lower half of the modes. The modes have Bose–Einstein statistics, and the structure is frozen at every temperature. Anharmonicity, the long free paths of sound waves, any electrons' heat and a film's interfaces are left out.", "known_error": "It usually reads low, and it failed its check on changes. For about 35 chalcogenide glasses and films at room temperature, it gave a median of about 0.75 of the measured value, and 0.6 to 1.15 for eight in ten. Most bulk selenides read about 0.7, as did Ge₂Sb₂Te₅, the best-measured film, while one laboratory's films and two Te-rich glasses mostly read high. It followed the changes among bulk Ge–Ga–Se glasses, but among like tellurides it did worse than assuming none. Other temperatures are unchecked, and many such glasses soften or crystallise below 600 K.", "at_300_k_w_per_m_k": 0.176, "along_x_y_and_z_at_300_k_w_per_m_k": [0.183, 0.174, 0.17], "by_temperature_w_per_m_k": {"100 K": 0.159, "150 K": 0.169, "200 K": 0.173, "250 K": 0.175, "300 K": 0.176, "400 K": 0.177, "500 K": 0.178, "600 K": 0.178}}, "run_times": ["r²SCAN+rVV10 relaxation, perturbation theory and Allen–Feldman sums in our DFT code (97 atoms): 836 s on 16 vCPUs (AMD EPYC)."]}